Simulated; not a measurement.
{"formula": "LuNb0.65Ta0.35O4", "space_group": "C2/c", "property": "random alloy", "of": {"alloy": "LuNb1-xTaxO4", "x": 0.35}, "method": {"name": "r²SCAN on a special quasirandom cell of 120 atoms, at 0 K and without the entropy of mixing; the gap is HSE06's without spin–orbit coupling, self-consistent on one k-point, plus what a dense mesh adds in the end members, and with degenerate band edges averaged", "program": "The DFT code, and icet 4.0 for the arrangement", "known_error": "In our tests on 35 oxides of early transition metals to which it gave over 4 eV, HSE06's gap was always wider than the measured one, mostly an edge of absorption, by 1.0 eV on average; in 15 alloys, mostly of tetrahedral semiconductors, its bowing was 0.2 eV off on average."}, "notes": ["A point with no name holds a band edge of an end member, and in the alloy may lie on a valley's slope.", "The gap with spin–orbit coupling is HSE06's, less the 0.03 eV that the coupling takes from the end members' gaps in r²SCAN, in proportion.", "In our tests two codes' mixing energies differed by up to 1.3 meV per atom, which here would be 0.03 eV in the interaction parameter.", "The distances are means over each shared site's 4 nearest atoms.", "Coordinates of k are in the reciprocal axes of the conventional cell."], "structure": {"cell": {"a": 6.972, "b": 10.833, "c": 5.041, "beta": 131.68}, "sites": [["Lu", "4e", 0, 0.1293, 0.25], [{"Nb": 0.65, "Ta": 0.35}, "4e", 0, 0.607, 0.25], ["O", "8f", 0.1632, 0.2884, 0.6618], ["O", "8f", 0.2514, 0.0321, 0.7886]], "relaxed_in": "r²SCAN", "starting_structure": "one between the relaxed LuNbO4 and LuTaO4, both begun in the structure of LuNbO4, which is a calculated one from the Materials Project"}, "values": {"band_gap_eV": 5.26, "band_gap_with_spin_orbit_eV": 5.23, "gap_type": "indirect", "valence_top_at": "Γ", "conduction_bottom_at": "near k = (0.09, 0, 0.4)", "least_direct_gap_eV": 5.38, "gaps_to_the_conduction_edge_at_other_points_eV": {"near k = (0.01, 0.2, 0.35)": 5.32, "zone-boundary point k = (0, 1, 0)": 5.32, "near k = (0.2, 1, −0.14)": 5.42, "near k = (0.59, 0, −0.61)": 5.57}, "bowing_at_this_x_eV": 0.71, "end_members_gaps_in_this_structure_eV": {"LuNbO4": 5.23, "LuTaO4": 5.75}, "mixing_energy_meV_per_atom": 0.3, "interaction_parameter_eV_per_shared_site": 0.008, "formation_energy_eV_per_atom": -3.459, "density_g_per_cm3": 8.47, "volume_Å3_per_atom": 11.85, "volume_above_vegards_law_percent": 0.0, "mean_nearest_neighbour_distances_Å": {"Nb–O": 1.89, "Ta–O": 1.9}}, "ground_state": {"method": "r²SCAN", "program": "dft", "energy_above_hull_meV_per_atom": 0}, "notes_on_the_results": {"notes": ["The structure is the supercell's average, in LuNbO4's symmetry, and the atoms lie up to 0.04 Å from its sites. A learned potential took the relaxation's first steps, and DFT finished it.", "The formation energy is relative to hcp Lu (ferromagnetic in r²SCAN, unlike the real metal; the moments lower that metal by about 25 meV per Lu atom), bcc Nb, bcc Ta and O₂ molecules."]}, "run_times": {"this_property": ["r²SCAN single point, 2 runs (12 atoms): 14 s (288 k-points) and 23 s (75 k-points, spin-polarised) on 4 vCPUs.", "r²SCAN relaxation (12 atoms, 75 k-points, 7 steps): 16 s on 4 vCPUs (Intel Xeon Platinum 8488C).", "r²SCAN single point with band energies, 2 runs (12 atoms, 75 k-points): 12 s (bands at 143 k-points) and 12 s (bands at 15 k-points) on 4 vCPUs.", "r²SCAN single point with band energies (12 atoms, 75 k-points, bands at 24 k-points): 3 s on 16 vCPUs (AMD EPYC).", "The learned potential PET-MAD, first guess at the structure, which DFT may not use (12 atoms): 13 s on 4 vCPUs (AMD EPYC).", "r²SCAN single point, 4 runs (12 atoms): from 8 s (80 k-points) to 18 s (288 k-points) on 4 vCPUs (AMD EPYC), summing to 48 s.", "r²SCAN relaxation (12 atoms, 75 k-points, 6 steps): 14 s on 4 vCPUs (AMD EPYC).", "r²SCAN relaxation (120 atoms, 2×2×2 k-mesh, 6 steps): 85 s on 16 vCPUs (AMD EPYC).", "r²SCAN single point with band energies, 2 runs: 7 s (12 atoms, 75 k-points, bands at 142 k-points) and 77 s (120 atoms, 1 k-point, bands at 9 k-points) on 16 vCPUs (AMD EPYC).", "r²SCAN single point with band energies, 4 runs (12 atoms): from 5 s (10 k-points, bands at 6 k-points) to 9 s (75 k-points, bands at 15 k-points) on 4 vCPUs (AMD EPYC), summing to 29 s.", "The learned potential PET-MAD, relaxations of the shaken end members, with the choice of their supercell (120 atoms): 55 s on 4 vCPUs (AMD EPYC).", "HSE06 single point with band energies, 4 runs (12 atoms, bands at 6 k-points): from 13 s (45 k-points) to 21 s (10 k-points) on 16 vCPUs (AMD EPYC), summing to 67 s.", "icet and the learned potential PET-MAD, search for a special quasirandom structure, and its relaxation to start DFT from (120 atoms): 29 s on 4 vCPUs (Intel Xeon).", "r²SCAN+SOC single point with band energies, 2 runs (12 atoms, 10 k-points, bands at 6 k-points): 11 to 12 s each on 4 vCPUs (AMD EPYC).", "HSE06 single point with unfolded bands (120 atoms, 1 k-point, bands at 6 k-points): 82 min on 16 vCPUs (AMD EPYC).", "Together these used 23 vCPU-hours.", "Its runs, timed or not, include those on its pure end members."]}}